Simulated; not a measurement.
{"formula": "SrCN2", "space_group": "Pnma", "property": "point defect", "of": {"defect": "Na on Sr's site"}, "method": {"name": "HSE06 supercell at one k-point, with the atoms held where r²SCAN left them after a search in PBEsol, and corrected for its size", "program": "VASP 6.6.1, with our DFT code for the band gap and the permittivities, and pydefect 0.10.1 for the correction", "known_error": "Only two deep acceptors' levels were checked, which were 0.06 and 0.13 eV deeper than measured; it binds localised holes less deeply than our study in r²SCAN, by up to 2 eV in the widest gaps."}, "notes": ["Charges from +1 to −1 were calculated, in a supercell of 64 atoms whose images lie 9.6 Å apart. There, at one mean-value k-point, away from Γ, VASP relaxed seven defect structures with PBEsol, and then, with r²SCAN, the best at each charge that the defect held. A relaxation stops, often at its first step in the second functional, once it is predicted to gain under 4 meV more in the first or 8 meV in the second, and that gain is counted. One that runs out of steps may have up to 50 meV left. The size correction (after Kumagai and Oba) uses a static permittivity of 6.3 to 8.7 by axis.", "Only the nearest neighbours are listed, so longer bonds may be left out.", "The remaining notes are on the crystal's structure and ground state.", "The gap in r²SCAN is typically 20 to 30% too narrow, by our tests."], "caution": "Some of these results are doubtful; see the notes after them.", "structure": {"cell": {"a": 12.448, "b": 3.966, "c": 5.401}, "sites": [["Sr", "4c", 0.1308, 0.25, 0.1131], ["C", "4c", 0.377, 0.25, 0.1143], ["N", "4c", 0.3274, 0.25, 0.9168], ["N", "4c", 0.4234, 0.25, 0.3151]], "relaxed_in": "r²SCAN", "starting_structure": "a calculated one from the Materials Project"}, "values": {"host_band_gap_eV": 4.84, "stable_charges": [0, -1], "further_charges_may_be_stable": true, "transition_levels": [{"charges": "0/-1", "above_valence_band_eV": null, "below_conduction_band_eV": null}]}, "ground_state": {"method": "r²SCAN", "program": "our DFT code", "energy_above_hull_meV_per_atom": 0, "magnetic_order": "none"}, "notes_on_the_results": {"notes": ["VASP then ran HSE06 on two of the defect's structures and on the perfect cell, with the atoms held. Those are the states that were stable in r²SCAN or might become so, and the hybrid hasn't tested any other charge. The valence-band top is the perfect cell's highest level, moved by r²SCAN's step from its k-point to the true top, and the gap of 4.8 eV is HSE06's by our DFT code.", "As the Fermi level rises through the gap, the defect's charge goes from 0 to −1. (0/−1) isn't settled: at a charge of 0, the study in r²SCAN, with self-interaction taken out, traps its hole, and the hybrid binds it less than that study does, and by under 0.6 eV if at all, on a structure from that study. It isn't known whether the defect can turn positive.", "Counting from the valence-band top, the study from r²SCAN's energies, in the same gap, has (0/−1) at 1.27 eV. That study's energy at a charge of 0 isn't plain r²SCAN's, whose self-interaction tends to spread a carrier. The trapped hole's energy is taken from its orbital, as calculated in the same structure without that carrier.", "At a charge of −1, it has 6 N at 2.62 to 2.74 Å and 1 C at 3.12 Å, where Sr had 6 N at 2.61 to 2.67 Å and 1 C at 3.06 Å.", "With self-interaction taken out, the study in r²SCAN traps a hole 1.27 eV from the valence-band top, at a charge of 0. Methods can differ by half an eV or more on such a carrier, even on one structure.", "These further numbers aren't settled. A state at a charge of 0 isn't counted, since a carrier is bound less than in r²SCAN with its self-interaction taken out. If it is counted, then by HSE06's own states, at 0 and −1, (0/−1) lies 0.46 eV above the valence-band top.", "No starting structure put a second hole into the first one's distortion, so a state with two may lie lower than any here, which would deepen its level or add one.", "HSE06 often makes so wide a gap too narrow, by a few tenths of an eV or, in the widest, by over 2 eV, so levels may lie further from one edge or both than is given, and one just inside the true gap may be missed."]}, "run_times": {"this_property": ["Our DFT code, r²SCAN single point (16 atoms, 40 k-points): 4 s on 4 vCPUs (Intel Xeon 6975P-C).", "Our DFT code, HSE06 single point with band energies (16 atoms, 30 k-points, bands at 4 k-points): 36 s on 16 vCPUs (AMD EPYC).", "Our DFT code, r²SCAN single point with band energies (16 atoms, 72 k-points, bands at 4 k-points): 8 s on 4 vCPUs (AMD EPYC 9R45).", "Our DFT code, r²SCAN DFPT Γ-point phonons, permittivity and Born charges with their ground state (16 atoms, 40 k-points, further k-points of its own for the field's response): 26 s on 16 vCPUs (AMD EPYC).", "pydefect, finite-size charge corrections, 13 runs: 2 to 5 s each on 4 vCPUs (AMD EPYC), summing to 39 s.", "Its runs, timed or not, include those on the perfect crystal, and the semilocal search for the defect's structures."]}}